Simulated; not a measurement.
{"formula": "Cs2Pd2USe4", "space_group": "C2/m", "property": "orbital make-up of the electronic states", "method": {"name": "r²SCAN+rVV10, with Löwdin's projections of the states", "program": "our DFT code", "known_error": "In our tests on 61 crystals, our DFT code and VASP agreed within 0.05 eV on a centre and 1 point on a share nine times in ten, but another choice of orbitals often changes a share by 10 to 60% of itself, and typically moves a centre by 0.1 eV, or by 0.3 for an early metal's d and 0.7 for a metal's p."}, "notes": ["Our DFT code projects the states on free atoms' orbitals, made orthogonal by Löwdin's method, and our own script averages over energy, so counts and shares are approximate.", "A shell's centre is the mean energy of the middle 80% of its filled states, over all its element's atoms, and its marks are the means around their 10% and 90% points. Its count includes its share of the bonds, so a formally empty shell has one too.", "Energies are from the Fermi level, and states are counted down to −12 eV, or −17 for Cs 5p, U 6d and Se 4p. A shell may have gaps between its marks, so its centre is a mean and needn't be a level. Weight in a distant band can pull a mark far out, and the centre too.", "In reality the 5f states of U are much changed by spin–orbit coupling and by correlation, which are left out, so their figures are only a rough guide.", "Densities of states are of both spins, and are converged to about 5%, except beside narrow peaks and in dips. Those at the Fermi level are averaged over about 0.1 eV, so beside a steep edge they take in its tail.", "The empty d shell of Cs isn't projected on, though those of Ca, Sr and Ba are. So the other atoms' figures take in part of that weight, and can read up to about a fifth higher than they would beside one of those three.", "The rest of the states lies in shells that aren't named, such as most elements' outer s, or in no orbital, as between the atoms. Most metals' empty p shells aren't projected on, so their neighbours' counts and shares take in part of that weight.", "The d shell of U is wide enough to take in part of the neighbours' states, so its weight in the filled states and at the Fermi level can be too high.", "These states are calculated without spin–orbit coupling, which would split Cs 5p and Se 4p.", "The remaining notes are on the crystal's structure and ground state.", "A partly filled 5f shell has several states in r²SCAN, and a calculation can end in one that is up to 0.1 eV per atom above the lowest, with another gap and another ranking of the magnetic orders. In our tests, r²SCAN's volumes for metals with moments on uranium ran from 4% too small to 7% too large.", "DFT can miss strong correlation in the 5f bands of uranium, so the real states at the Fermi level may be quite different.", "r²SCAN+rVV10 can give a metal moments that are too large, or that the real one lacks, and can choose the wrong order."], "caution": "The crystal's structure or ground state is in some doubt; see the notes after the results.", "values": {"filled_shells": {"Cs 5p": {"electrons_per_atom": 6.0, "centre_eV": -9.24, "lower_mark_eV": -9.6, "upper_mark_eV": -8.8}, "Pd 4d": {"electrons_per_atom": 9.2, "centre_eV": -2.45, "lower_mark_eV": -4.5, "upper_mark_eV": -0.7}, "U 6d": {"electrons_per_atom": 2.5, "centre_eV": null, "lower_mark_eV": null, "upper_mark_eV": -1.2}, "U 5f": {"electrons_per_atom": 2.9, "centre_eV": -0.82, "lower_mark_eV": -2.6, "upper_mark_eV": -0.2}, "Se 4p": {"electrons_per_atom": 4.6, "centre_eV": -3.14, "lower_mark_eV": -4.8, "upper_mark_eV": -0.9}}, "states_at_the_fermi_level_per_eV_per_atom": 0.63, "mean_states_per_eV_per_atom_in_ranges_from_the_fermi_level": {"−1.5 to 0 eV": 0.8, "−0.3 to 0 eV": 0.62, "0 to 0.3 eV": 0.34, "0 to 1.5 eV": 0.44}, "shares_at_the_fermi_level_percent": {"Se 4p": 33, "Pd 4d": 33, "U 5f": 25, "U 6d": 3, "the rest": 6}, "states_at_the_fermi_level_per_eV_per_atom_of_its_element": {"Pd 4d": 0.92, "U 6d": 0.17, "U 5f": 1.43, "Se 4p": 0.47}}, "structure": {"cell": {"a": 15.206, "b": 4.176, "c": 8.354, "beta": 108}, "sites": [["Cs", "4i", 0.137, 0, 0.568], ["Pd", "4i", 0.3122, 0, -0.0006], ["U", "2a", 0, 0, 0], ["Se", "4i", 0.1903, 0, 0.1665], ["Se", "4i", 0.4836, 0, 0.22]], "relaxed_in": "r²SCAN+rVV10", "starting_structure": "a calculated one from the Alexandria database"}, "ground_state": {"method": "r²SCAN+rVV10", "program": "our DFT code", "energy_above_hull_meV_per_atom": 26, "magnetic_order": "ferromagnetic", "kind_of_order_is_decided_in_this_method": false}, "notes_on_the_results": {"notes": ["Part of U 6d lies far down, among the s bands, which pull its lower mark down to −13.1 eV, and can pull its centre too, which comes out at −4.37 eV, so neither is given as a value.", "Within 1.5 eV of the Fermi level the density of states, per eV and atom and averaged over about 0.1 eV, is highest (1.34) at the upper end of that range. Within 1.5 eV of the Fermi level it is lowest (0.21) at +0.40 eV.", "The remaining notes are on the crystal's structure and ground state.", "The ground state's moments on uranium are the spins alone, without the orbital moments that spin–orbit coupling brings. The real moments on uranium, and their order, may be quite different, and in many such metals they vanish.", "The magnetic order is undecided, since an order that lay near or below parallel spins in rougher runs has no final run on this structure."]}, "run_times": {"this_property": ["Our DFT code, r²SCAN+rVV10 single point with density of states (36 atoms, 60 k-points, 280-point k-mesh for the density of states, spin-polarised): 33 min on 16 vCPUs (Intel Xeon)."]}}